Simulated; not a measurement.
{"material": "amorphous Al₄₀Sn₃₀In₂₀Ga₁₀ oxide", "nominal_atomic_percent": {"Al": 15.09, "Ga": 3.77, "In": 7.55, "O": 62.26, "Sn": 11.32}, "how_its_cells_were_made": "The learned potential PET-MAD-S 1.6 cooled 6 melts of about 98 atoms (starting temperature 3400 to 3800 K) at 75 to 84 K/ps, with its pressure corrected to DFT's, to 45% of their starting temperature, and then to 300 K in a few ps. VASP, in r²SCAN+rVV10 without spin, then relaxed each glass's atoms and volume at 0 K. Springs kept the hot anions from pairing. So fast a quench leaves more disorder than a real glass has, and the composition may really crystallise or unmix.", "cells": 6, "density": {"method": "The volume that VASP's r²SCAN+rVV10 gave after the learned potential's quench.", "known_error": "It was 4% from the measured density (root mean square) in 45 oxide glasses and dense films.", "g_per_cm3": 5.41}, "thermal_conductivity": {"method": "Calculated by the harmonic theory of Allen and Feldman, in r²SCAN+rVV10 without spin, by our plane-wave PAW DFT code. That relaxed each cell's atoms again at its volume, to 0.003 eV/Å, and found its force constants by perturbation theory, at 500 eV and Γ. They were interpolated to 4×4×4 wavevectors, with the long-ranged forces of the Born charges. A mode's diffusivity sums its couplings to the others by the heat flux, and we gave that sum's delta function a Gaussian's standard deviation of 1.2 to 1.3 meV, which is four spacings of the lower half of the modes. The modes have Bose–Einstein statistics, and the structure is frozen at every temperature. Anharmonicity, the long free paths of sound waves, any electrons' heat and a film's interfaces are left out.", "known_error": "It usually reads low, and it failed its check on films. For about 55 bulk oxide glasses at room temperature, it gave a median 0.8 of the measured value, and 0.65 to 1.1 for eight in ten. About a quarter of those were measured as diffusivities, which we multiplied by our own heat capacities. For 19 oxide and nitride films the median was 0.8 too, but that range was 0.5 to 1.6, and it predicted the changes between one laboratory's films no better than assuming none. In–Zn and In–Ga–Zn oxides read 0.45 to 0.75, and no oxide of Hf or Zr could be checked. Other temperatures are nearly unchecked, and the cold values can be much lower still, as Si₃N₄'s was at 100 K.", "numerical_tests": "In tests on three to fourteen oxide cells each, other k-points, a higher cutoff or HSE06 moved the value at 300 K by under 2%. Twice the atoms moved Al₂O₃'s by 2%, and SiO₂'s by −1 ± 8%. VASP's force constants, with our own sum, agreed within 3% in two cells.", "at_300_k_w_per_m_k": 0.879, "its_standard_error_over_the_cells": 0.02, "by_cell_at_300_k_w_per_m_k": {"1": 0.952, "2": 0.864, "3": 0.853, "4": 0.854, "5": 0.919, "6": 0.831}, "thermal_diffusivity_at_300_k_mm2_per_s": 0.352, "by_temperature_w_per_m_k": {"100 K": 0.427, "150 K": 0.597, "200 K": 0.722, "250 K": 0.813, "300 K": 0.879, "400 K": 0.962, "500 K": 1.01, "600 K": 1.04}}, "minimum_thermal_conductivity": {"method": "Cahill and Pohl's formula, for comparison, with the speeds of sound from Voigt's averages of VASP's r²SCAN+rVV10 elastic constants. For those a learned potential proposed how the ions follow a strain.", "known_error": "For about 75 oxides and nitrides, the value at 300 K was a median 1.0 times the measured one, and 0.7 to 1.6 for eight in ten. Such cells' Young's moduli average about a fifth under the measured ones, so the speeds are probably a tenth low.", "longitudinal_and_transverse_speeds_km_per_s": [5.96, 3.13], "at_300_k_w_per_m_k": 1.1, "at_high_temperature_w_per_m_k": 1.3}, "thermodynamics": {"method": "Our harmonic sums over the same r²SCAN+rVV10 modes of our DFT code, at constant volume.", "known_error": "They weren't checked against measurements. They leave out anharmonicity, expansion, the glass transition and the configurational entropy.", "heat_capacity_j_per_g_k": {"100 K": 0.173, "150 K": 0.27, "200 K": 0.35, "250 K": 0.413, "300 K": 0.461, "400 K": 0.523, "500 K": 0.56, "600 K": 0.583}, "vibrational_entropy_at_300_k_j_per_k_and_mole_of_atoms": 17.5, "zero_point_energy_mev_per_atom": 75.9}, "vibrations": {"method": "Our sums over the same harmonic r²SCAN+rVV10 modes and Allen–Feldman diffusivities of our DFT code, with the cells pooled. A participation ratio is 1 where all atoms share a mode's energy equally.", "known_error": "They weren't checked against measurements. In four cells of various glasses, VASP's wavenumbers agreed within about 5 cm⁻¹ (root mean square). So small a cell describes the lowest band poorly, and overstates a localised mode's participation ratio.", "columns": ["per cent of the modes", "their mean diffusivity in mm²/s", "per cent of the conductivity at 300 K", "their mean participation ratio at Γ", "per cent of the infrared intensity at Γ, by the Born charges of every cell"], "by_wavenumber_per_cm": {"0 to 100": [6.5, 0.668, 17.1, 0.21, 1.0], "100 to 200": [16.6, 0.445, 28.1, 0.31, 4.8], "200 to 300": [15.7, 0.355, 19.7, 0.41, 10.5], "300 to 400": [13.3, 0.281, 11.8, 0.38, 12.0], "400 to 500": [12.4, 0.273, 9.2, 0.34, 17.1], "500 to 600": [11.7, 0.251, 6.7, 0.3, 19.6], "600 to 700": [10.0, 0.225, 4.2, 0.26, 16.7], "700 to 800": [8.7, 0.188, 2.5, 0.17, 12.3], "800 to 900": [4.2, 0.145, 0.7, 0.09, 5.0], "900 to 1000": [0.6, 0.043, 0.0, 0.03, 0.9], "1000 to 1100": [0.1, 0.031, 0.0, 0.02, 0.3]}}, "dielectric_response": {"method": "Perturbation theory in r²SCAN+rVV10 by our DFT code, on a shifted 2×2×2 mesh, with the ions' part from the harmonic modes at Γ. One soft mode can dominate that part in a cell, so these are medians over every cell.", "known_error": "These weren't themselves checked against measurements. In 356 oxide cells both constants were a median 2% above those of a method in VASP, whose static constant erred by about 25% against measured oxides. That one was 1.6 to 1.8 times too high for five of nine films with much La or Zr, and only 0.4 to 0.6 of the four highest measured constants, those of Nb₂O₅, SrTa₂O₆, LaLuO₃ and a bismuth borate.", "electronic_dielectric_constant": 3.66, "static_dielectric_constant": 12.4, "mean_born_charges_e": {"Al": 2.89, "Ga": 2.98, "In": 3.29, "O": -2.0, "Sn": 3.97}}, "run_times": ["r²SCAN+rVV10 relaxation, perturbation theory with a field and Allen–Feldman sums in our DFT code, 6 runs (98 to 101 atoms): 455 to 622 s each on 16 vCPUs (AMD EPYC)."]}